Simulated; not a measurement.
{"formula": "Mn4CoIrSi2", "space_group": "P-4m2", "property": "relaxed structure and formation energy", "method": {"name": "r²SCAN", "program": "dft", "known_error": "On magnetic metals in our tests, it missed measured formation enthalpies by 0.08 eV per atom and volumes by 2% on average. Its competing phases and elements may have used any of our builds. Put on one zero, their energies agreed within 0.13 meV per atom in nine of ten, but about one magnetic run in fifty ended in another state."}, "notes": ["A learned potential took the relaxation's first steps, and DFT finished it. No distortion of lower symmetry was looked for, except any that an order of spins or orbitals brings, so the crystal may be unstable against one.", "The values with spin–orbit coupling rest on a further run, with no atom moved and the spins started along c. All the others leave it out.", "The hull is built from a list of measured and predicted phases of these elements, in the same method. Most of those were relaxed by a learned potential and then loosely by DFT, which in a few left the potential's cell as it was.", "In our tests the cohesive energies of 22 transition metals missed by 0.4 eV per atom on average, and a compound carries its elements' errors in proportion.", "The states at the Fermi level are averaged over about 0.1 eV.", "A label such as Mn1 counts that element's sites, in the structure's order.", "Our list of phases has no other structure of this formula, so none was compared.", "r²SCAN puts the magnetic metals Cr, Fe and Co too low in energy beside many of their compounds, so one that has been made can seem unstable, most of all where that element is among its competing phases. In our tests, the formation energies of CoSb, Co₂P, Zr₂Co, HfCo₂, FeGe, FeSi and Cr₃Si lay about 0.1 to 0.2 eV per atom above measured ones, but those of Pt's alloys with Cr or Fe (CrPt₃, FePt, FePt₃ and Fe₃Pt) lay about as far below.", "r²SCAN can give a metal moments that are too large, or that the real one lacks, and can choose the wrong order.", "r²SCAN's large moments on Mn made several metals' volumes over 5% too large in our tests."], "structure": {"cell": {"a": 4.072, "c": 5.788}, "sites": [["Mn", "1a", 0, 0, 0], ["Mn", "1c", 0.5, 0.5, 0.5], ["Mn", "2g", 0, 0.5, 0.2311], ["Co", "1b", 0.5, 0.5, 0], ["Ir", "1d", 0, 0, 0.5], ["Si", "2g", 0, 0.5, 0.7719]], "relaxed_in": "r²SCAN", "before_relaxation": {"source": "a calculated one from the Open Quantum Materials Database", "space_group": "P-4m2", "cell": {"a": 4.035, "c": 5.718}, "sites": [["Mn", "1a", 0, 0, 0], ["Mn", "1c", 0.5, 0.5, 0.5], ["Mn", "2g", 0, 0.5, 0.234], ["Co", "1b", 0.5, 0.5, 0], ["Ir", "1d", 0, 0, 0.5], ["Si", "2g", 0, 0.5, 0.7584]]}}, "values": {"formation_energy_eV_per_atom": -0.36, "energy_above_hull_meV_per_atom": 122, "cohesive_energy_eV_per_atom": 4.62, "band_gap_eV": 0.0, "states_at_fermi_level_per_eV_per_atom": 0.56, "unenhanced_sommerfeld_coefficient_mJ_per_K2_per_mol_of_atoms": 1.31, "density_g_per_cm3": 9.12, "volume_Å3_per_atom": 12.0, "magnetic_order": "ferrimagnetic", "kind_of_order_is_decided_in_this_method": true, "net_moment_μB_per_formula_unit": 4.93, "formation_energy_with_spin_orbit_eV_per_atom": -0.357, "band_gap_with_spin_orbit_eV": 0.0, "states_at_fermi_level_with_spin_orbit_per_eV_per_atom": 0.56, "dimensions_of_bonding": 3, "is_polar": false, "nearest_neighbours_Å": {"Co–Si": 2.43, "Mn–Si": 2.43, "Mn–Mn": 2.44, "Mn–Ir": 2.56}, "neighbours": {"Mn1": "4 Si at 2.43 Å, 4 Mn at 2.44 Å, 4 Co at 2.88 Å and 2 Ir at 2.89 Å", "Mn2": "4 Mn at 2.56 Å, 4 Si at 2.57 Å, 4 Ir at 2.88 Å and 2 Co at 2.89 Å", "Mn3": "4 Mn (2 at 2.44 and 2 at 2.56 Å), 2 Co at 2.44 Å, 2 Ir at 2.56 Å and 5 Si (1 at 2.66 and 4 at 2.88 Å)", "Co": "4 Si at 2.43 Å and 10 Mn (4 at 2.44, 4 at 2.88 and 2 at 2.89 Å)", "Ir": "10 Mn (4 at 2.56, 4 at 2.88 and 2 at 2.89 Å) and 4 Si at 2.57 Å", "Si": "9 Mn at 2.43 to 2.88 Å, 2 Co at 2.43 Å and 2 Ir at 2.57 Å"}, "shortest_distances_of_other_pairs_Å": {"Si–Si": 3.91}, "lowest_mixture_of_other_formulas": [{"formula": "Mn3IrSi", "space_group": "P2_13", "share_of_atoms": 0.521, "formation_energy_eV_per_atom": -0.483, "structure_is_from": "the Materials Project"}, {"formula": "Co2MnSi", "space_group": "Fm-3m", "share_of_atoms": 0.25, "formation_energy_eV_per_atom": -0.49, "structure_is_from": "the Materials Project"}, {"formula": "Mn5Si3", "space_group": "P6_3/mcm", "share_of_atoms": 0.167, "formation_energy_eV_per_atom": -0.378, "structure_is_from": "the Materials Project"}, {"formula": "MnIrSi", "space_group": "Pnma", "share_of_atoms": 0.062, "formation_energy_eV_per_atom": -0.715, "structure_is_from": "the Materials Project"}], "energy_above_that_mixture_meV_per_atom": 122}, "notes_on_the_results": {"notes": ["The formation energy is relative to antiferromagnetic δ-Mn (lower in r²SCAN than its usual form), ferromagnetic fcc Co (lower in r²SCAN than its usual form), fcc Ir and diamond Si."]}, "run_times": {"relaxation_and_ground_state": ["The learned potential PET-OMat, first guess at the structure, which DFT may not use (8 atoms): 8 s on 4 vCPUs (AMD EPYC).", "r²SCAN single point (8 atoms, 96 k-points, spin-polarised): 3.7 min on 4 vCPUs (AMD EPYC).", "r²SCAN relaxation, 5 runs (spin-polarised): from 10 s (8 atoms, 384 k-points, 4 steps) to 50 s (16 atoms, 200 k-points, 10 steps) on 16 vCPUs (AMD EPYC), summing to 2.2 min.", "r²SCAN single point, 20 runs (8 atoms, spin-polarised): from 17 s (392 k-points, light settings) to 73 s (490 k-points, light settings) on 4 vCPUs (AMD EPYC), summing to 10 min.", "r²SCAN single point, 3 runs (16 atoms, spin-polarised, light settings): from 47 s (250 k-points) to 72 s (245 k-points) on 16 vCPUs (AMD EPYC), summing to 3.0 min.", "r²SCAN single point with band energies (8 atoms, 864 k-points, bands at 205 k-points, spin-polarised): 21 s on 16 vCPUs (AMD EPYC).", "r²SCAN single point with density of states (8 atoms, 245 k-points, 1,960-point k-mesh for the density of states, spin-polarised): 15 s on 16 vCPUs (AMD EPYC).", "r²SCAN+SOC single point with density of states (8 atoms, 245 k-points, 1,960-point k-mesh for the density of states): 37 s on 16 vCPUs (AMD EPYC).", "Together these used 2.6 vCPU-hours."]}}